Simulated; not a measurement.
{"formula": "FeTa2O6", "space_group": "P4_2/mnm", "property": "altermagnetism and spin splitting", "method": {"name": "r²SCAN+U (U = 2.5 eV on Fe)", "program": "dft", "known_error": "Its classing of a given order agreed with a second analysis for all 137 antiferromagnets in our tests, so it is as sure as the calculated order and structure."}, "notes": ["These values belong to the calculated collinear order, which may well not be the real one, and another order would have others.", "In the calculated order, spins are opposed in half of the Fe–Fe pairs at 4.77 Å and in half at 5.71 Å. The real crystal's pattern can be another.", "The values leave out spin–orbit coupling.", "The remaining notes are on the crystal's structure and ground state.", "In our tests on oxides, the gap in r²SCAN with a U missed measured ones by 0.5 eV on average, and was about as often too wide as too narrow.", "r²SCAN+U can choose the wrong magnetic order, or give one to a crystal that really has none."], "structure": {"cell": {"a": 4.77, "c": 9.203}, "sites": [["Fe", "2a", 0, 0, 0], ["Ta", "4e", 0, 0, 0.3307], ["O", "4f", 0.3116, 0.3116, 0], ["O", "8j", 0.2932, 0.2932, 0.32]], "relaxed_in": "r²SCAN+U (U = 2.5 eV on Fe)", "starting_structure": "a measured one from the Crystallography Open Database"}, "values": {"is_altermagnet": false, "largest_spin_moment_within_a_sphere_μB": 3.49, "best_other_order_less_best_altermagnet_meV_per_magnetic_atom": -4.1}, "measured": ["Measured: ordered moment 4.08 μB (for Fe)."], "ground_state": {"method": "r²SCAN+U", "program": "dft", "energy_above_hull_meV_per_atom": 0, "magnetic_order": "antiferromagnetic"}, "notes_on_the_results": {"notes": ["It isn't an altermagnet, since a translation takes one spin's atoms to the other's, which makes the two spins' bands the same at every k-point. Of the orders that were searched, the best altermagnet lies 4.1 meV per Fe higher. That compares the best order of each sort on the structure and k-points of the search's rougher runs, and so leaves out what each gains by relaxing."]}}